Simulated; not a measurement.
{"formula": "WSe2", "space_group": "R3m", "property": "point defect", "of": {"defect": "F on Se's site", "site": ["Se", "3a", 0, 0, 0.2491]}, "method": {"name": "HSE06 supercell at one k-point, with the atoms held where r²SCAN+rVV10 left them after a search in PBEsol, and corrected for its size", "program": "VASP 6.6.1, with our DFT code for the band gap and the permittivities, our DFT code for the step to the valence-band top, and pydefect 0.10.1 for the correction", "known_error": "Twenty donors' levels were 0.13 eV from measured ones on average, but the eight deeper than 0.1 eV were 0.3 off and the worst 1.2. Any check of this hybrid's levels against measurement, here or in the notes, used r²SCAN's step from the supercell's highest filled level to the valence-band top. None was repeated with the hybrid's own step, which is used here. That step is calculated in our DFT code, and is taken to be the same in VASP."}, "notes": ["Charges from +1 to −3 were calculated, in a supercell of 48 atoms whose images lie 10.1 Å apart. There, at one mean-value k-point, away from Γ, VASP relaxed 17 defect structures with PBEsol, and then, with r²SCAN+rVV10, the best at each charge that the defect held. A relaxation stops, often at its first step in the second functional, once it is predicted to gain under 4 meV more in the first or 8 meV in the second, and that gain is counted. One that runs out of steps may have up to 50 meV left. The size correction (after Kumagai and Oba) uses a static permittivity of 6.3 to 14.6 by axis. Of two sites it is on the one that is lowest at a charge of +1, by 0.00 eV in PBEsol. Its other charges were started only there, and on another site its levels may differ.", "Only the nearest neighbours are listed, so longer bonds may be left out.", "The remaining notes are on the crystal's structure and ground state.", "The gap in r²SCAN+rVV10 is typically 20 to 30% too narrow, by our tests.", "With spin–orbit coupling a gap in r²SCAN+rVV10 is usually too narrow, so it needn't be nearer the real one than the gap without."], "structure": {"cell": {"a": 3.302, "c": 19.741}, "sites": [["W", "3a", 0, 0, 0], ["Se", "3a", 0, 0, 0.2491], ["Se", "3a", 0, 0, 0.4177]], "relaxed_in": "r²SCAN+rVV10", "starting_structure": "a calculated one from the Alexandria database"}, "values": {"host_band_gap_eV": 1.54, "stable_charges": [1, 0, -1], "transition_levels": [{"charges": "+1/0", "above_valence_band_eV": 0.81, "below_conduction_band_eV": 0.73}, {"charges": "0/-1", "above_valence_band_eV": 1.41, "below_conduction_band_eV": 0.13}]}, "ground_state": {"method": "r²SCAN+rVV10", "program": "our DFT code", "energy_above_hull_meV_per_atom": 0, "magnetic_order": "none"}, "notes_on_the_results": {"notes": ["VASP then ran HSE06 on five of the defect's structures and on the perfect cell, with the atoms held. Those are the states that were stable in r²SCAN or might become so, and the hybrid hasn't tested any other charge. The valence-band top is the perfect cell's highest level, moved by HSE06's own step from its k-point to the true top, and the gap of 1.5 eV is HSE06's by our DFT code. These values leave out spin–orbit coupling, which narrows the ground state's gap by 0.15 eV. The step from the perfect cell's highest filled level to the valence-band top is 0.49 eV, by two HSE06 runs in our DFT code on r²SCAN+rVV10's structures: the perfect supercell at its one k-point, and the crystal's own cell on a k-mesh. Having only one k-point shifts that level, usually downwards through the exact exchange, and counting the step from it cancels that error.", "As the Fermi level rises through the gap, the defect's charge goes from +1 to 0, then −1. (+1/0) lies 0.81 eV above the valence-band top and 0.73 eV below the conduction-band bottom. (0/−1) lies 1.41 eV above the valence-band top and 0.13 eV below the conduction-band bottom.", "Counting from the valence-band top, the study from r²SCAN+rVV10's energies, in the same gap, has (+1/0) at 0.84 eV; (0/−1) at 1.26 eV.", "At a charge of +1, it has 3 W at 2.23 Å, where Se had 3 W at 2.53 Å, and lies 0.5 Å off the site. At a charge of 0, with one unpaired electron and 69% of the atoms' spin on one W, it has 2 W at 2.16 Å, where Se had 3 W at 2.53 Å (of which 1 W is now 2.77 Å away), and lies 0.5 Å off the site. At a charge of −1, it has 2 W at 2.21 Å, where Se had 3 W at 2.53 Å (of which 1 W is now 3.00 Å away), and lies 0.5 Å off the site."]}, "run_times": {"this_property": ["Our DFT code, r²SCAN single point, 2 runs (3 atoms): 5 s (196 k-points) and 8 s (722 k-points) on 4 vCPUs (AMD EPYC).", "Our DFT code, r²SCAN single point with band energies, 4 runs (3 atoms): from 5 s (196 k-points, bands at 26 k-points) to 8 s (196 k-points, bands at 112 k-points) on 4 vCPUs (AMD EPYC), summing to 24 s.", "Our DFT code, HSE06 single point with band energies (3 atoms, 256 k-points, bands at 4 k-points): 21 s on 16 vCPUs (AMD EPYC).", "Our DFT code, r²SCAN DFPT Γ-point phonons, permittivity and Born charges with their ground state (3 atoms, 256 k-points, further k-points of its own for the field's response): 15 s on 4 vCPUs (AMD EPYC).", "pydefect, finite-size charge corrections, 24 runs: 2 to 3 s each on 4 vCPUs, summing to 52 s.", "Our DFT code, HSE06 single point of the perfect supercell for the step to the valence-band top (48 atoms, 1 k-point): 23 s on 16 vCPUs (Intel Xeon).", "Our DFT code, HSE06 single point with band edges for the step to the valence-band top (3 atoms, 324 k-points): 14 s on 16 vCPUs (Intel Xeon).", "Its runs, timed or not, include those on the perfect crystal, and the semilocal search for the defect's structures."]}}